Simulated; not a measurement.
{"series": "Splitting the dimer of InIZ2, in the gas", "what_changes": "the ligand Z", "about": "These values are gathered from the members' own records, and the series may have further members that aren't given here. A pair of members is compared in the methods that have both. The methods disagree on it if two put it in opposite orders, each by more than any stated margin, and it's otherwise too close to tell if one is within that margin. Signs are counted likewise. A percentage is null where the mean size is within the margin. Agreement between methods doesn't show that they're right.", "quantities": [{"quantity": "the reaction's enthalpy at 298 K, in kJ/mol", "methods_and_checks": ["Single points, in Gaussian bases, on PBE0-D3(BJ) structures, with shared vibrational and spin–orbit terms. CCSD(T) is in a triple-zeta basis, with MP2's correction to quadruple zeta. A member may never have been made. The check that follows covers only the members that are marked as within it. On 20 measured enthalpies of splitting dimers (halides of Li, Na, K, Al, Ga, In, Sn and Fe, and Al2Me6), ωB97M-V is off by a mean of 5 kJ/mol (3.1%), and passes the marks that were set beforehand."], "members": [{"member": "InH2I (Z = H)", "note": "The dimer is bridged by 2 I.", "ωB97M-V": 109.2, "PBE0-D3(BJ)": 111.8, "r²SCAN-D4": 111.7, "ωB97M(2)": 111.1, "CCSD(T)": 110.2}, {"member": "InMe2I (Z = Me)", "note": "It's within the check. The dimer is bridged by 2 I.", "ωB97M-V": 113.5, "PBE0-D3(BJ)": 114.8, "r²SCAN-D4": 113.6, "ωB97M(2)": 115.0, "CCSD(T)": 116.2}, {"member": "InCl2I (Z = Cl)", "note": "It's within the check. The dimer is bridged by 2 Cl.", "ωB97M-V": 123.0, "PBE0-D3(BJ)": 119.5, "r²SCAN-D4": 122.4, "ωB97M(2)": 125.8, "CCSD(T)": 123.7}], "agreement": {"margin": 4.0, "all methods": {"on_each_member's_sign": {"agree": 3, "disagree": 0}, "on_each_pair's_order": {"agree": 2, "disagree": 0, "too_close_to_tell": 1}}, "PBE0-D3(BJ) against ωB97M-V": {"on_each_member's_sign": {"agree": 3, "disagree": 0}, "on_each_pair's_order": {"agree": 2, "disagree": 0, "too_close_to_tell": 1}, "mean_difference": 0.133, "mean_absolute_difference_as_percent_of_the_mean_size": 2.1, "mean_absolute_difference_in_changes_between_members_as_percent_of_their_mean_size": 44.2}, "r²SCAN-D4 against ωB97M-V": {"on_each_member's_sign": {"agree": 3, "disagree": 0}, "on_each_pair's_order": {"agree": 2, "disagree": 0, "too_close_to_tell": 1}, "mean_difference": 0.667, "mean_absolute_difference_as_percent_of_the_mean_size": 0.9, "mean_absolute_difference_in_changes_between_members_as_percent_of_their_mean_size": 22.5}, "ωB97M(2) against ωB97M-V": {"on_each_member's_sign": {"agree": 3, "disagree": 0}, "on_each_pair's_order": {"agree": 2, "disagree": 0, "too_close_to_tell": 1}, "mean_difference": 2.07, "mean_absolute_difference_as_percent_of_the_mean_size": 1.8, "mean_absolute_difference_in_changes_between_members_as_percent_of_their_mean_size": 9.4}, "CCSD(T) against ωB97M-V": {"on_each_member's_sign": {"agree": 3, "disagree": 0}, "on_each_pair's_order": {"agree": 3, "disagree": 0}, "mean_difference": 1.47, "mean_absolute_difference_as_percent_of_the_mean_size": 1.3, "mean_absolute_difference_in_changes_between_members_as_percent_of_their_mean_size": 14.5}}}]}